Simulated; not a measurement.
{"formula": "Co6AlSi", "space_group": "P4/mmm", "property": "magnetic moments under pressure", "method": {"name": "r²SCAN, from cells of slightly less and more volume with the shape and atoms relaxed, at 0 K", "program": "dft", "known_error": "In our tests of r²SCAN on three strongly magnetic metals, the net moment's fall with pressure was within 12% of the measured one in two of them, but three times too small in YFe₂, and in 29 crystals whose d ln m/d ln V was 1 or more, another meta-GGA found no magnetic order in half, and typically differed by a factor of two in the rest."}, "notes": ["The remaining notes are on the crystal's structure and ground state.", "r²SCAN puts the magnetic metals Cr, Fe and Co too low in energy beside many of their compounds, so one that has been made can seem unstable, most of all where that element is among its competing phases.", "r²SCAN can give a metal moments that are too large, or that the real one lacks, and can choose the wrong order."], "caution": "The crystal's structure or ground state is in some doubt; see the notes after the results.", "values": {"log_moment_slope_with_log_volume": 0.73, "hydrostatic_bulk_modulus_GPa": 205}, "structure": {"cell": {"a": 3.954, "c": 5.614}, "sites": [["Co", "1a", 0, 0, 0], ["Co", "1d", 0.5, 0.5, 0.5], ["Co", "4i", 0, 0.5, 0.2419], ["Al", "1b", 0, 0, 0.5], ["Si", "1c", 0.5, 0.5, 0]], "relaxed_in": "r²SCAN", "starting_structure": "a calculated one from the Open Quantum Materials Database"}, "ground_state": {"method": "r²SCAN", "program": "dft", "energy_above_hull_meV_per_atom": 18, "magnetic_order": "ferromagnetic"}, "notes_on_the_results": {"notes": ["With 2% less and more volume (steps of 0.02 in ln V), and the shape and atoms relaxed, in the same magnetic order, the pressure changes by +4.30 and −3.89 GPa, which is a bulk modulus of 205 GPa. Each 1% of volume changes a by 0.31% and c by 0.38%.", "The integral of the spin density's size, which is 1.33 μB per atom, changes by −1.40% when squeezed and by +1.50% when stretched, so d ln m/d ln V is 0.73. The net moment changes by −0.117 and +0.133 μB per formula unit.", "The remaining notes are on the crystal's structure and ground state.", "Another structure of this formula, one built by analogy with a form of Ni₆AlSi, in space group P4/mmm too but with its atoms arranged differently, lies 8 meV per atom below the crystal."]}, "run_times": {"this_property": ["r²SCAN relaxation in a fixed cell, 5 runs (8 atoms, 972 k-points, spin-polarised): from 12 s (1 step) to 21 s (3 steps) on 16 vCPUs (AMD EPYC), summing to 81 s."]}}